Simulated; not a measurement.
{"formula": "Sn4SI6", "space_group": "C2/m", "property": "band gap under pressure", "method": {"name": "r²SCAN+rVV10, from cells of slightly less and more volume with the shape and atoms relaxed, at 0 K", "program": "dft", "known_error": "In our tests of r²SCAN on nine mostly stiff crystals without moments, the gap's dE/d ln V was on average 1.0 eV from the measured one and its dE/dP 7 meV per GPa, though a soft crystal's error per GPa can be many times that."}, "notes": ["Its molecules, chains or layers are only weakly bound to one another, so the modulus, and any slope per GPa, is rough.", "The slopes leave out spin–orbit coupling, which can change them.", "The remaining notes are on the crystal's structure and ground state.", "The gap of a halide in r²SCAN+rVV10 is typically 25 to 35% too narrow, by our tests.", "With spin–orbit coupling a gap in r²SCAN+rVV10 is usually too narrow, so it needn't be nearer the real one than the gap without."], "caution": "Some of these results are doubtful; see the notes after them.", "values": {"gap_slope_with_pressure_meV_per_GPa": -48.0, "gap_slope_with_log_volume_eV": 0.97, "least_direct_gap_slope_with_log_volume_eV": 2.02, "hydrostatic_bulk_modulus_GPa": 20.1}, "structure": {"cell": {"a": 14.187, "b": 4.409, "c": 25.246, "beta": 93.5}, "sites": [["Sn", "4i", 0.0359, 0, 0.2161], ["Sn", "4i", 0.1306, 0, 0.4834], ["Sn", "4i", 0.2048, 0, 0.6457], ["Sn", "4i", 0.2783, 0, 0.084], ["S", "4i", 0.2768, 0, 0.5518], ["I", "4i", 0.0611, 0, 0.899], ["I", "4i", 0.1377, 0, 0.3347], ["I", "4i", 0.3197, 0, 0.8179], ["I", "4i", 0.3568, 0, 0.9744], ["I", "4i", 0.3979, 0, 0.2519], ["I", "4i", 0.4307, 0, 0.4176]], "relaxed_in": "r²SCAN+rVV10", "starting_structure": "a measured one from the Crystallography Open Database"}, "ground_state": {"method": "r²SCAN+rVV10", "program": "dft", "energy_above_hull_meV_per_atom": 4, "band_gap_eV": 1.38, "band_gap_with_spin_orbit_eV": 1.26, "magnetic_order": "none"}, "notes_on_the_results": {"notes": ["With 2% less and more volume (steps of 0.02 in ln V), and the shape and atoms relaxed, the pressure changes by +0.43 and −0.37 GPa, which is a bulk modulus of 20.1 GPa. Each 1% of volume changes a by 0.44%, b by 0.19% and c by 0.37%, and the angles too.", "The r²SCAN+rVV10 gap changes by −20 meV when squeezed and by +19 meV when stretched, so dE/d ln V is 0.97 eV and dE/dP is −48.0 meV per GPa.", "The least direct gap changes by −40 meV when squeezed and by +41 meV when stretched, so its dE/d ln V is 2.02 eV and its dE/dP is −100.7 meV per GPa.", "A slope of under 1 eV in the volume is within the method's error, so even its sign is unsure.", "The remaining notes are on the crystal's structure and ground state.", "The ground state's band edges weren't searched for again with spin–orbit coupling, so its gap with that may be too wide."]}, "run_times": {"this_property": ["r²SCAN+rVV10 relaxation in a fixed cell, 7 runs (22 atoms, 48 k-points): from 37 s (5 steps) to 2.0 min (6 steps) on 16 vCPUs (Intel Xeon), summing to 8.8 min.", "r²SCAN+rVV10 single point with band energies, 3 runs (22 atoms): from 29 s (20 k-points, bands at 32 k-points) to 31 s (15 k-points, bands at 33 k-points) on 16 vCPUs (Intel Xeon), summing to 91 s.", "Together these used 2.8 vCPU-hours."]}}